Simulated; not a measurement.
{"formula": "TiNbZn", "space_group": "P4/nmm", "property": "plasma frequency and Fermi velocity", "method": {"name": "r²SCAN", "program": "The DFT code and BoltzTraP2 26.3.1", "known_error": "In our tests on 28 metals, its plasma frequencies missed the measured ones by 13% in the median and were mostly too high, most of all in the magnets Fe and FeSn, at 1.7 and 2.6 times the measured."}, "notes": ["BoltzTraP2 interpolated the bands from 192 irreducible k-points. The sums over the Fermi surface are at 300 K, without spin–orbit coupling. The plasma frequency is Drude's, unscreened. All electrons are taken to have one mean free path λ, which isn't calculated. Correlations that make electrons heavier are left out."], "values": {"plasma_frequency_eV": 4.39, "rms_fermi_velocity_1e5_m_per_s": 4.15, "resistivity_times_mean_free_path_1e-16_ohm_m2": 11.0, "lowest_plasma_frequency_eV": 3.05, "highest_plasma_frequency_eV": 4.92, "resistivity_times_mean_free_path_along_best_axis_1e-16_ohm_m2": 8.87, "resistivity_times_mean_free_path_along_worst_axis_1e-16_ohm_m2": 20.8}, "structure": {"origin_choice": 2, "cell": {"a": 3.273, "c": 9.224}, "sites": [["Ti", "2c", 0.25, 0.25, 0.2447], ["Nb", "2c", 0.25, 0.25, 0.5877], ["Zn", "2c", 0.25, 0.25, 0.9242]], "relaxed_in": "r²SCAN", "starting_structure": "a calculated one from the Alexandria database"}, "ground_state": {"method": "r²SCAN", "program": "dft", "energy_above_hull_meV_per_atom": 98, "magnetic_order": "none"}, "notes_on_the_results": {"notes": ["The plasma frequency is 4.92 eV in the ab plane and 3.05 along c, with a root mean square of 4.39. On their own k-mesh, these sums have 0.70 states per eV and atom at the Fermi level.", "The resistivity times λ is 8.87 × 10⁻¹⁶ Ω m² in the ab plane and 20.8 along c, with a harmonic mean of 11.0."]}, "run_times": {"this_property": ["r²SCAN single point with band energies, 3 runs (6 atoms, 432 k-points): from 14 s (bands at 84 k-points) to 31 s (bands at 320 k-points) on 4 vCPUs (Intel Xeon), summing to 66 s.", "BoltzTraP2, band interpolation and Boltzmann transport, 2 runs (6 atoms, 7 bands): 5 s (84 irreducible k-points) and 6 s (192 irreducible k-points) on 4 vCPUs (AMD EPYC).", "Together these used 5.1 vCPU-minutes."]}}